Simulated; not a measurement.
{"formula": "La2PSe", "space_group": "Pmmn", "property": "relaxed structure and formation energy", "method": {"name": "r²SCAN+rVV10", "program": "dft"}, "notes": ["A learned potential took the relaxation's first steps, and DFT finished it. No distortion of lower symmetry was looked for, except any that an order of spins or orbitals brings, so the crystal may be unstable against one.", "The hull is built from a list of measured and predicted phases of these elements, in the same method. Most of those were relaxed by a learned potential and then loosely by DFT, which in a few left the potential's cell as it was.", "The states at the Fermi level are averaged over about 0.1 eV.", "A label such as La1 counts that element's sites, in the structure's order.", "The formation energy is relative to double hcp La, black P (measured enthalpies usually start from red P or else from white P, which lies higher) and trigonal Se."], "structure": {"origin_choice": 2, "cell": {"a": 4.27, "b": 6.055, "c": 8.619}, "sites": [["La", "2a", 0.25, 0.25, 0.1136], ["La", "2a", 0.25, 0.25, 0.6398], ["P", "2b", 0.25, 0.75, 0.1268], ["Se", "2b", 0.25, 0.75, 0.6224]], "relaxed_in": "r²SCAN+rVV10", "before_relaxation": {"source": "a calculated one from the Alexandria database", "space_group": "Pmmn", "origin_choice": 2, "cell": {"a": 4.276, "b": 6.069, "c": 8.642}, "sites": [["La", "2a", 0.25, 0.25, 0.1129], ["La", "2a", 0.25, 0.25, 0.6408], ["P", "2b", 0.25, 0.75, 0.1266], ["Se", "2b", 0.25, 0.75, 0.6223]]}}, "values": {"formation_energy_eV_per_atom": -2.12, "energy_above_hull_meV_per_atom": 6, "cohesive_energy_eV_per_atom": 5.8, "band_gap_eV": 0.0, "states_at_fermi_level_per_eV_per_atom": 0.34, "unenhanced_sommerfeld_coefficient_mJ_per_K2_per_mol_of_atoms": 0.79, "density_g_per_cm3": 5.78, "volume_Å3_per_atom": 27.86, "magnetic_order": "none", "dimensions_of_bonding": 3, "is_polar": false, "nearest_neighbours_Å": {"La–P": 2.93, "La–Se": 3.03}, "neighbours": {"La1": "4 P (2 at 2.97 and 2 at 3.03 Å) and 2 Se at 3.12 Å [LaP₄Se₂ octahedron]", "La2": "2 P at 2.93 Å and 4 Se (2 at 3.03 and 2 at 3.11 Å) [LaP₂Se₄ octahedron, angles 87 to 93°]", "P": "6 La (2 at 2.93, 2 at 2.97 and 2 at 3.03 Å)", "Se": "6 La (2 at 3.03, 2 at 3.11 and 2 at 3.12 Å)"}, "lowest_mixture_of_other_formulas": [{"formula": "La8P3Se5", "space_group": "R-3m", "share_of_atoms": 0.571, "formation_energy_eV_per_atom": -2.171, "structure_is_by_analogy": true}, {"formula": "La3P2Se", "space_group": "P-3m1", "share_of_atoms": 0.429, "formation_energy_eV_per_atom": -2.04, "structure_is_from": "OQMD"}], "energy_above_that_mixture_meV_per_atom": -5}, "notes_on_the_results": {"notes": ["Through its 4 P and 2 Se, La1 shares edges with 12 La, and corners with 6 La (La–P/Se–La 176 to 180°). Through its 2 P and 4 Se, La2 shares edges with 12 La, and corners with 6 La (La–P/Se–La 174 to 180°).", "The crystal lies 6 meV per atom above another structure of this formula, one from Alexandria in space group R-3m. That structure has a formation energy of −2.127 eV per atom and 27.9 Å³ per atom, and is listed with 4 atoms in its primitive cell. On its own mesh of k-points, that structure's gap is zero in r²SCAN+rVV10.", "No lower state came from starting with parallel spins."], "on_the_method": {"known_error": "On compounds with a large volume per atom in our tests, it missed measured formation enthalpies by 0.06 eV per atom and volumes by 1.7% on average. Its competing phases and elements may have used any of our builds. Put on one zero, their energies agreed within 0.13 meV per atom in nine of ten, but about one magnetic run in fifty ended in another state."}}, "run_times": {"relaxation_and_ground_state": ["The learned potential PET-MAD, first guess at the structure, which DFT may not use (8 atoms): 12 s on 4 vCPUs (AMD EPYC).", "r²SCAN+rVV10 single point, 5 runs (8 atoms): from 14 s (140 k-points, light settings) to 32 s (384 k-points) on 4 vCPUs (Intel Xeon), summing to 1.9 min.", "r²SCAN+rVV10 relaxation, 2 runs (8 atoms, 4 steps): 14 s (180 k-points) and 19 s (384 k-points) on 16 vCPUs (Intel Xeon).", "r²SCAN+rVV10 single point with band energies (8 atoms, 210 k-points, bands at 205 k-points): 19 s on 16 vCPUs (Intel Xeon).", "Together these used 22 vCPU-minutes."]}}